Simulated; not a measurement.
{"formula": "Ba2PtAu6Zn", "space_group": "C2/m", "property": "orbital make-up of the electronic states", "method": {"name": "r²SCAN, with Löwdin's projections of the states", "program": "our DFT code", "known_error": "In our tests on 61 crystals, our DFT code and VASP agreed within 0.05 eV on a centre and 1 point on a share nine times in ten, but another choice of orbitals often changes a share by 10 to 60% of itself, and typically moves a centre by 0.1 eV, or by 0.3 for an early metal's d and 0.7 for a metal's p."}, "notes": ["Our DFT code projects the states on free atoms' orbitals, made orthogonal by Löwdin's method, and our own script averages over energy, so counts and shares are approximate.", "A shell's centre is the mean energy of the middle 80% of its filled states, over all its element's atoms, and its marks are the means around their 10% and 90% points. Its count includes its share of the bonds, so a formally empty shell has one too.", "In our tests against measurement (in arXiv:1505.05245 and arXiv:2007.11150), r²SCAN put the d states of Zn and Cd 1.6 to 3.2 eV too high.", "Energies are from the Fermi level, and states are counted down to −12 eV, or −17 for Ba 5p and Zn 3d. A shell may have gaps between its marks, so its centre is a mean and needn't be a level. Weight in a distant band can pull a mark far out, and the centre too.", "Densities of states are of both spins, and are converged to about 5%, except beside narrow peaks and in dips. Those at the Fermi level are averaged over about 0.1 eV, so beside a steep edge they take in its tail.", "The empty d shell of Ba is projected on for the shares, and not for the counts.", "The d shell of Ba is wide enough to take in part of the neighbours' states, so its weight at the Fermi level can be too high.", "These states are calculated without spin–orbit coupling, which would split Au 5d, Ba 5p and Pt 5d."], "caution": "Some of these results are doubtful; see the notes after them.", "values": {"filled_shells": {"Ba 5p": {"electrons_per_atom": 6.0, "centre_eV": -14.04, "lower_mark_eV": -14.1, "upper_mark_eV": -13.9}, "Pt 5d": {"electrons_per_atom": 9.3, "centre_eV": -2.77, "lower_mark_eV": -5.4, "upper_mark_eV": -1.6}, "Au 5d": {"electrons_per_atom": 9.8, "centre_eV": -4.68, "lower_mark_eV": -6.2, "upper_mark_eV": -3.2}, "Zn 3d": {"electrons_per_atom": 10.0, "centre_eV": -7.63, "lower_mark_eV": -8.1, "upper_mark_eV": -6.6}}, "states_at_the_fermi_level_per_eV_per_atom": 0.39, "mean_states_per_eV_per_atom_in_ranges_from_the_fermi_level": {"−1.5 to 0 eV": 0.25, "−0.3 to 0 eV": 0.32, "0 to 0.3 eV": 0.43, "0 to 1.5 eV": 0.5}, "shares_at_the_fermi_level_percent": {"Ba 5d": 25, "Au 5d": 13, "Pt 5d": 9, "the rest": 53}, "states_at_the_fermi_level_per_eV_per_atom_of_its_element": {"Ba 5d": 0.48, "Pt 5d": 0.36, "Au 5d": 0.087, "Zn 3d": 0.01}}, "structure": {"cell": {"a": 13.024, "b": 5.623, "c": 9.016, "beta": 132.53}, "sites": [["Ba", "4i", 0.2698, 0, 0.8207], ["Pt", "2a", 0, 0, 0], ["Au", "4i", 0.2517, 0, 0.3788], ["Au", "8j", 0.0184, 0.2453, 0.2806], ["Zn", "2d", 0, 0.5, 0.5]], "relaxed_in": "r²SCAN", "starting_structure": "a calculated one from the Alexandria database"}, "ground_state": {"method": "r²SCAN", "program": "our DFT code", "energy_above_hull_meV_per_atom": 97, "magnetic_order": "none"}, "notes_on_the_results": {"notes": ["Within 1.5 eV of the Fermi level the density of states, per eV and atom and averaged over about 0.1 eV, is highest (0.65) at +1.35 eV. Within 1.5 eV of the Fermi level it is lowest (0.21) at −0.55 eV.", "The rest of the states lies in shells that aren't named, such as most elements' outer s, or in no orbital, as between the atoms. At the Fermi level it is so large that the named shells are a poor description. Most metals' empty p shells aren't projected on, so their neighbours' counts and shares take in part of that weight."]}, "run_times": {"this_property": ["Our DFT code, r²SCAN single point with density of states, 2 runs (10 atoms, 8×8×8 k-mesh, 14×14×14 k-mesh for the density of states): 64 to 97 s each on 16 vCPUs.", "Of these, the runs added for the analysis of the shells (methods run: r²SCAN) used 26 vCPU-minutes.", "Of these, the runs added for the analysis of the Fermi level (methods run: r²SCAN) used 17 vCPU-minutes.", "A calculation may also rest on runs that weren't added for it."]}}